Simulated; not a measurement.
{"subject": "Ge with Zn on 1.56% of the Ge sites (6.8×10²⁰ cm⁻³)", "series": ["Dopants on 1.56% of the Ge sites of Ge (6.8×10²⁰ cm⁻³)", "Zn in Ge"], "host": {"name": "Ge", "space_group": "Fd-3m", "conventional_vectors_ang": {"a": [5.676, 0.0, 0.0], "b": [0.0, 5.676, 0.0], "c": [0.0, 0.0, 5.676]}, "about": "Its lattice was relaxed beforehand in our DFT code, with r²SCAN. Its conduction edge is taken at L, whose valleys hold nearly all of its electrons, though at this lattice most of these methods put the valley at Γ a little lower.", "conduction_edge_at": "L", "valence_edge_at": "Γ"}, "cell": {"about": "One neutral dopant in a periodic cell with the undoped lattice, so the dopants form an ordered array, all of them substitutional, with no pairs, clusters or compensating defects. It doesn't show whether so much can be dissolved, or how much of it would be active in a real sample. In particular, one neutral dopant can't form a negative DX centre by taking another's electron.", "formula": "Ge63Zn", "nearest_dopants_apart_ang": 11.4, "vectors_ang": [[11.353, 0.0, 0.0], [0.0, 11.353, 0.0], [0.0, 0.0, 11.353]]}, "structure": {"method": "r²SCAN in VASP 6.6.1 (our patched build), on a k-mesh of 3×3×3, through Γ, with our own optimiser. PBEsol first relaxed 6 starts with no symmetry in a cell of 64 atoms: the dopant on its site, with its neighbours moved out or in, with a bond broken in either of two ways, and shaken. r²SCAN then relaxed the lowest few there, each with the symmetry that it nearly had, and the best once more with no symmetry and a bond stretched. A form with less symmetry is taken only if it's lower by about 0.03 eV. In r²SCAN, a dopant whose valence differs from the replaced atom's began with a moment, and unless one is given lost it, or was lower without it. A hybrid's own relaxation, which wasn't run, might trap a carrier that this leaves free.", "site": "Ge site, beside 4 Ge", "point_group": "-43m", "keeps_the_site's_symmetry": true, "dopant's_move_ang": 0.0, "bonds_ang": ["Ge 2.405", "Ge 2.405", "Ge 2.405", "Ge 2.405"], "the_replaced_atom's_bonds_ang": ["Ge 2.458", "Ge 2.458", "Ge 2.458", "Ge 2.458"], "atoms_near_the_dopant_ang": ["Zn 0.000 0.000 0.000", "Ge -1.388 -1.389 -1.388", "Ge -1.388 1.388 1.388", "Ge 1.388 -1.389 1.388", "Ge 1.388 1.388 -1.388", "Ge -0.024 2.830 2.830", "Ge 0.024 2.830 -2.830", "Ge 0.024 -2.830 2.830", "Ge -0.024 -2.830 -2.830", "Ge 2.830 -0.024 2.830", "Ge 2.830 0.024 -2.830", "Ge 2.830 2.830 -0.024", "Ge 2.830 -2.830 0.024", "Ge -2.830 0.024 2.830", "Ge -2.830 -0.024 -2.830", "Ge -2.830 2.830 0.024", "Ge -2.830 -2.830 -0.024"]}, "lattice_strain": {"method": "r²SCAN in VASP 6.6.1 (our patched build): the doped cell's stress, less the undoped cell's and corrected for the plane waves' cutoff and the forces left on its atoms, over the host's stiffness. This is the strain that would free the cell, to first order, averaged over the dopant's orientations. It includes the free carriers' own effect. The bands below are at the undoped lattice, and the gap's further change is the undoped host's under this strain, in r²SCAN.", "known_error": "Against measured lattices, for 17 dopants in Si, Ge, diamond, GaAs, GaSb and two oxides, the median error in the strain over the dopants' density was 0.25 Å³, or 9%, with every sign right, which passed our check. In those oxides, Nb's in SrTiO₃ was 1% too large, and Sn's in In₂O₃ 37% too small. It has no layered host.", "mean_linear_strain_percent": -0.01, "linear_strain_over_the_dopants'_density_ang3": -0.15, "gap's_further_change_eV": 0.001}, "bands": {"method": "Each method is a self-consistent run in VASP 6.6.1 (our patched build) on the structure above, with a Gaussian smearing of 0.08 eV and no spin–orbit coupling. Our own script unfolds its orbitals by projecting them on the host's Bloch states. A doped cell's band edge is where most of the weight of the host's edge state has gone, so the dopant's own states may lie in the gap beyond it. Where the dopant splits degenerate states, an edge or valley is the mean of those that fold onto one k-point of the cell. Changes are from the same cell with no dopant, and an edge's own shift is against the mean potential at the cores of the host's atoms beyond the dopant's neighbours. A share on an atom is that of the weight within all the atoms' spheres. Carriers count as free where over half of their orbital (or 35%, if that gives a whole number of them) lies on the host's few states nearest the edge, or nearly all on its nearest dozen, and the edge itself holds some. Two filled orbitals that share one such state evenly count as one. The plane waves reach 430 eV, with the PAW files Ge_GW and Zn_GW. The undoped host's Fermi surface for that many carriers comes from fine k-meshes of its primitive cell, in the same method, at 0 K, and gives the rigid bands' values. The unfolded band's shift and slope at 4 pairs of k-points then give the values with the dopant, and those with the same carriers in a uniform background in its place. Those points lie away from the array's Bragg planes, on HSE06's surface for the nearest of 0.5, 1, 2 or 3 carriers in the cell. An ordered array also slows an orbital just by mixing in the host's states that it folds nearby, as a random alloy wouldn't. So the slope is divided by that which the same mixture of up to 14 of the nearest would have in the rigid bands. The Fermi level and the edges keep the array's repulsion between those states, except among nearly level ones, whose mean is taken. The optical mass is ne²/ε₀ωp², with ωp unscreened, so a measured plasma edge lies lower by about √ε∞. It has no enhancement by phonons. None of these functionals has the carriers' dynamical screening, which narrows a real doped crystal's gap, and only the hybrid has part of their exchange. The absorption edge is the lowest vertical transition that the carriers don't block, whether or not it's allowed, with no excitons or band tails. The band that holds no carriers is taken to shift as its edge does. The array folds host states near the valence edge onto each other, and the dopant's self-consistent potential mixes them. The scattering potential is the root-mean-square matrix element between those that first become nearly level, about 0.38 eV from the edge and 0.55 Å⁻¹ apart, times the cell's volume. Where a second band is nearly level at the same wavevector, the mean includes the element with it too, which may be zero by symmetry. In the Born approximation the rate of scattering between them goes as its square. It isn't a mobility, and says nothing of scattering between other states. It's left out where the dopant mixes them strongly with further levels.", "known_error": "The masses missed our check against measured plasma energies: for 10 pairs of host and dopant, HSE06's median error was 32%, and the meta-GGAs' 19 to 34%. In HSE06, Mo in In₂O₃ got no mass, and counts as a miss. P in Ge was within 1%, Sn in In₂O₃ about 10% too light, C in GaAs 45% too heavy, and Nb in SrTiO₃ 65% too light. Two labs' masses for Al in ZnO themselves differ by a factor of 1.8. The rise of the absorption edge, or of the Fermi level over the valence edge, missed our check: for 10 donors in oxides and GaN, HSE06's was always above the measured one, by a median of 0.24 eV, or 82%, and the meta-GGAs' by 0.23 to 0.29 eV. It had the right order in 39 of the 41 pairs of one lab's samples that differ by over 0.05 eV. The gap's narrowing by carriers missed our check: for Si in β-Ga₂O₃ and Zn in GaAs, HSE06 gave only about 12% of that inferred from measurements, and the meta-GGAs about 5%. In our tests on F in ZnO and Al in Si, a cutoff of 620 eV with finer grids moved the meta-GGAs' change of gap, Fermi level and mass by at most 1%. For Al in 54 atoms of Si, a finer k-mesh moved HSE06's by 3%, 1% and under 1%. The array's shape matters. For 147 dopants in two shapes of cell, scaled to one concentration, r²SCAN's change of gap differed by a median of 0.012 eV (28% of it), and for one in ten by over 0.04 eV, or more than its own size. Between two shapes of cell, for 120 donors and acceptors in r²SCAN, the dopant's effect on the Fermi level differed by a median of 0.006 eV (2% of its depth), and for one in ten by over 0.04 eV (9%). Its effect on the mass differed by under 4% of the mass for nine in ten.", "HSE06, a screened hybrid": {"k_mesh": "2×2×2, shifted off Γ", "spin": "It was run without spin.", "outcome": "Each dopant gives 2 free holes to the host's valence band, or 1.4×10²¹ cm⁻³.", "undoped_gap_eV": 0.734, "gap_change_eV": -0.161, "conduction_edge": {"shift_eV": 0.083, "weight_kept_percent": 95, "on_the_dopant_percent": 0.5, "split_between": [{"shift_eV": 0.002, "weight_percent": 7}, {"shift_eV": 0.056, "weight_percent": 74}, {"shift_eV": 0.269, "weight_percent": 14}]}, "valence_edge": {"shift_eV": 0.244, "weight_kept_percent": 90, "on_the_dopant_percent": 3.6, "split_between": [{"shift_eV": -0.811, "weight_percent": 8}, {"shift_eV": 0.244, "weight_percent": 90}]}, "next_valleys": [{"band": "conduction", "at": "Γ", "from_the_edge_when_undoped_eV": -0.043, "change_eV": 0.027}, {"band": "conduction", "at": "0.81 of the way from Γ to X", "from_the_edge_when_undoped_eV": 0.323, "change_eV": -0.009}], "free_holes": {"with_the_dopant": {"fermi_level_below_the_valence_edge_eV": 0.455, "fermi_level_below_the_conduction_edge_eV": 1.028, "optical_mass_in_electron_masses": 0.311, "unscreened_plasma_energy_eV": 2.46}, "undoped_in_a_uniform_background": {"gap_change_eV": -0.029, "fermi_level_below_the_valence_edge_eV": 0.495, "absorption_edge's_rise_eV": 0.821, "optical_mass_in_electron_masses": 0.311, "unscreened_plasma_energy_eV": 2.46}, "undoped_with_rigid_bands": {"fermi_level_below_the_valence_edge_eV": 0.489, "absorption_edge's_rise_eV": 0.867, "optical_mass_in_electron_masses": 0.314, "unscreened_plasma_energy_eV": 2.45, "states_at_the_fermi_level_per_eV_cm3": 4.7e+21}}, "band_at_the_fermi_surface": {"slope_over_the_undoped_band's": 1.01, "at_each_pair_of_k_points": [1.09, 0.99, 0.99, 0.99], "with_only_the_seven_nearest_put_down_to_the_array": 0.95, "with_the_array's_own_slowing": 0.89, "weight_kept_percent": 74, "on_the_dopant_percent": 5.5, "mostly_in_its_shell": "p", "on_the_replaced_atom_when_undoped_percent": 1.6}, "scattering_potential_for_holes_eV_ang3": 130.0, "notes": ["The dopant's effect on the Fermi level's depth is uncertain, as another method's note shows.", "It's given no absorption edge with the dopant, since the conduction band wasn't followed at that transition's k-point.", "In this method the undoped conduction band has another state 0.03 eV further into the gap than the edge that is followed, and so a narrower gap than is given."]}, "r²SCAN, a meta-GGA": {"k_mesh": "6×6×6, shifted off Γ", "spin": "It was run without spin.", "outcome": "Each dopant gives 2 free holes to the host's valence band, or 1.4×10²¹ cm⁻³.", "undoped_gap_eV": 0.448, "gap_change_eV": -0.11, "conduction_edge": {"shift_eV": 0.087, "weight_kept_percent": 95, "on_the_dopant_percent": 0.6, "split_between": [{"shift_eV": 0.06, "weight_percent": 74}, {"shift_eV": 0.263, "weight_percent": 15}]}, "valence_edge": {"shift_eV": 0.197, "weight_kept_percent": 90, "on_the_dopant_percent": 3.8, "split_between": [{"shift_eV": -0.803, "weight_percent": 8}, {"shift_eV": 0.197, "weight_percent": 90}]}, "next_valleys": [{"band": "conduction", "at": "Γ", "from_the_edge_when_undoped_eV": -0.061, "change_eV": 0.028}, {"band": "conduction", "at": "0.81 of the way from Γ to X", "from_the_edge_when_undoped_eV": 0.346, "change_eV": -0.01}], "free_holes": {"with_the_dopant": {"fermi_level_below_the_valence_edge_eV": 0.455, "fermi_level_below_the_conduction_edge_eV": 0.793, "optical_mass_in_electron_masses": 0.315, "unscreened_plasma_energy_eV": 2.45}, "undoped_in_a_uniform_background": {"gap_change_eV": 0.015, "fermi_level_below_the_valence_edge_eV": 0.491, "absorption_edge's_rise_eV": 0.883, "optical_mass_in_electron_masses": 0.314, "unscreened_plasma_energy_eV": 2.45}, "undoped_with_rigid_bands": {"fermi_level_below_the_valence_edge_eV": 0.495, "absorption_edge's_rise_eV": 0.891, "optical_mass_in_electron_masses": 0.312, "unscreened_plasma_energy_eV": 2.46, "states_at_the_fermi_level_per_eV_cm3": 4.8e+21}, "rigid_bands'_change_with_spin_orbit_coupling": {"fermi_level's_depth_eV": 0.092, "optical_mass_percent": 10}}, "band_at_the_fermi_surface": {"slope_over_the_undoped_band's": 0.99, "at_each_pair_of_k_points": [1.08, 0.98, 0.98, 0.97], "with_only_the_seven_nearest_put_down_to_the_array": 0.93, "with_the_array's_own_slowing": 0.88, "weight_kept_percent": 74, "on_the_dopant_percent": 5.9, "mostly_in_its_shell": "p", "on_the_replaced_atom_when_undoped_percent": 1.6}, "scattering_potential_for_holes_eV_ang3": 120.0, "notes": ["The dopant's effect on the Fermi level's depth is uncertain. Against the uniform background it's -0.04 eV by the sampled k-points, but -0.07 eV by the two cells' own k-meshes, of a depth of 0.45 eV.", "It's given no absorption edge with the dopant, since the conduction band wasn't followed at that transition's k-point.", "In this method the undoped conduction band has another state 0.06 eV further into the gap than the edge that is followed, and so a narrower gap than is given."]}, "TASK, a meta-GGA made for band gaps": {"k_mesh": "6×6×6, shifted off Γ", "spin": "It was run without spin.", "outcome": "Each dopant gives 2 free holes to the host's valence band, or 1.4×10²¹ cm⁻³.", "undoped_gap_eV": 0.786, "gap_change_eV": -0.122, "conduction_edge": {"shift_eV": 0.097, "weight_kept_percent": 96, "on_the_dopant_percent": 0.5, "split_between": [{"shift_eV": 0.067, "weight_percent": 74}, {"shift_eV": 0.287, "weight_percent": 15}]}, "valence_edge": {"shift_eV": 0.219, "weight_kept_percent": 91, "on_the_dopant_percent": 3.9, "split_between": [{"shift_eV": -0.885, "weight_percent": 8}, {"shift_eV": 0.219, "weight_percent": 91}]}, "next_valleys": [{"band": "conduction", "at": "Γ", "from_the_edge_when_undoped_eV": -0.077, "change_eV": 0.033}, {"band": "conduction", "at": "0.81 of the way from Γ to X", "from_the_edge_when_undoped_eV": 0.439, "change_eV": -0.019}], "free_holes": {"with_the_dopant": {"fermi_level_below_the_valence_edge_eV": 0.496, "fermi_level_below_the_conduction_edge_eV": 1.16, "optical_mass_in_electron_masses": 0.3, "unscreened_plasma_energy_eV": 2.51}, "undoped_in_a_uniform_background": {"gap_change_eV": 0.017, "fermi_level_below_the_valence_edge_eV": 0.539, "absorption_edge's_rise_eV": 0.937, "optical_mass_in_electron_masses": 0.296, "unscreened_plasma_energy_eV": 2.53}, "undoped_with_rigid_bands": {"fermi_level_below_the_valence_edge_eV": 0.543, "absorption_edge's_rise_eV": 0.943, "optical_mass_in_electron_masses": 0.294, "unscreened_plasma_energy_eV": 2.53, "states_at_the_fermi_level_per_eV_cm3": 4.4e+21}}, "band_at_the_fermi_surface": {"slope_over_the_undoped_band's": 0.98, "at_each_pair_of_k_points": [1.04, 0.97, 0.97, 0.97], "with_only_the_seven_nearest_put_down_to_the_array": 0.93, "with_the_array's_own_slowing": 0.87, "weight_kept_percent": 74, "on_the_dopant_percent": 6.1, "mostly_in_its_shell": "p", "on_the_replaced_atom_when_undoped_percent": 1.6}, "scattering_potential_for_holes_eV_ang3": 140.0, "notes": ["The dopant's effect on the Fermi level's depth is uncertain. Against the uniform background it's -0.04 eV by the sampled k-points, but -0.08 eV by the two cells' own k-meshes, of a depth of 0.50 eV.", "It's given no absorption edge with the dopant, since the conduction band wasn't followed at that transition's k-point.", "In this method the undoped conduction band has another state 0.08 eV further into the gap than the edge that is followed, and so a narrower gap than is given."]}, "LAK, a meta-GGA made for gaps and bonding": {"k_mesh": "6×6×6, shifted off Γ", "spin": "It was run without spin.", "outcome": "Each dopant gives 2 free holes to the host's valence band, or 1.4×10²¹ cm⁻³.", "undoped_gap_eV": 0.754, "gap_change_eV": -0.136, "conduction_edge": {"shift_eV": 0.084, "weight_kept_percent": 95, "on_the_dopant_percent": 0.4, "split_between": [{"shift_eV": 0.058, "weight_percent": 84}, {"shift_eV": 0.275, "weight_percent": 11}]}, "valence_edge": {"shift_eV": 0.22, "weight_kept_percent": 89, "on_the_dopant_percent": 4.4, "split_between": [{"shift_eV": -0.758, "weight_percent": 10}, {"shift_eV": 0.22, "weight_percent": 89}]}, "next_valleys": [{"band": "conduction", "at": "Γ", "from_the_edge_when_undoped_eV": 0.032, "change_eV": 0.017}, {"band": "conduction", "at": "0.81 of the way from Γ to X", "from_the_edge_when_undoped_eV": 0.301, "change_eV": -0.004}], "free_holes": {"with_the_dopant": {"fermi_level_below_the_valence_edge_eV": 0.438, "fermi_level_below_the_conduction_edge_eV": 1.056, "optical_mass_in_electron_masses": 0.329, "unscreened_plasma_energy_eV": 2.39}, "undoped_in_a_uniform_background": {"gap_change_eV": 0.007, "fermi_level_below_the_valence_edge_eV": 0.483, "absorption_edge's_rise_eV": 0.828, "optical_mass_in_electron_masses": 0.325, "unscreened_plasma_energy_eV": 2.41}, "undoped_with_rigid_bands": {"fermi_level_below_the_valence_edge_eV": 0.486, "absorption_edge's_rise_eV": 0.845, "optical_mass_in_electron_masses": 0.323, "unscreened_plasma_energy_eV": 2.42, "states_at_the_fermi_level_per_eV_cm3": 4.9e+21}}, "band_at_the_fermi_surface": {"slope_over_the_undoped_band's": 0.98, "at_each_pair_of_k_points": [1.06, 0.97, 0.97, 0.96], "with_only_the_seven_nearest_put_down_to_the_array": 0.92, "with_the_array's_own_slowing": 0.86, "weight_kept_percent": 70, "on_the_dopant_percent": 6.8, "mostly_in_its_shell": "p", "on_the_replaced_atom_when_undoped_percent": 1.6}, "scattering_potential_for_holes_eV_ang3": 130.0, "notes": ["The dopant's effect on the Fermi level's depth is uncertain. Against the uniform background it's -0.05 eV by the sampled k-points, but -0.08 eV by the two cells' own k-meshes, of a depth of 0.44 eV.", "It's given no absorption edge with the dopant, since the conduction band wasn't followed at that transition's k-point."]}, "agreement": "The methods agree on the number of free carriers. At the undoped lattice the gap narrows in HSE06, r²SCAN, TASK and LAK. Against the rigid bands', the optical mass changes by no more than 8% in HSE06, r²SCAN, TASK and LAK."}, "run_times": ["PBEsol relaxation of a doped cell in VASP, 6 runs (64 atoms): 160 to 478 s each on 8 vCPUs (AMD EPYC, Intel Xeon).", "r²SCAN relaxation of a doped cell in VASP, 2 runs (64 atoms): 222 to 1,352 s each on 32 vCPUs (AMD EPYC, Intel Xeon).", "r²SCAN bands of the doped cell in VASP (64 atoms): 441 s on 32 vCPUs (Intel Xeon).", "r²SCAN stress of the doped cell in VASP (64 atoms): 815 s on 16 vCPUs (AMD EPYC).", "r²SCAN stress of the undoped cell in VASP (64 atoms): 1,001 s on 16 vCPUs (AMD EPYC).", "r²SCAN bands of the undoped cell in VASP (64 atoms): 451 s on 32 vCPUs (AMD EPYC).", "r²SCAN bands of the undoped cell with carriers in a uniform background in VASP (64 atoms): 396 s on 32 vCPUs (AMD EPYC).", "TASK bands of the doped cell in VASP (64 atoms): 439 s on 32 vCPUs (Intel Xeon).", "TASK bands of the undoped cell in VASP (64 atoms): 392 s on 32 vCPUs (Intel Xeon).", "TASK bands of the undoped cell with carriers in a uniform background in VASP (64 atoms): 311 s on 32 vCPUs (AMD EPYC).", "LAK bands of the doped cell in VASP (64 atoms): 337 s on 32 vCPUs (AMD EPYC).", "LAK bands of the undoped cell in VASP (64 atoms): 445 s on 32 vCPUs (Intel Xeon).", "LAK bands of the undoped cell with carriers in a uniform background in VASP (64 atoms): 501 s on 32 vCPUs (AMD EPYC).", "HSE06 bands of the doped cell in VASP (64 atoms): 1,495 s on 32 vCPUs (Intel Xeon).", "HSE06 bands of the undoped cell in VASP (64 atoms): 1,234 s on 32 vCPUs (AMD EPYC).", "HSE06 bands of the undoped cell with carriers in a uniform background in VASP (64 atoms): 1,293 s on 32 vCPUs (Intel Xeon)."]}